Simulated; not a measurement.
{"formula": "Cr4OF11", "space_group": "P1", "property": "Bader charges", "method": {"name": "r²SCAN+U (U = 1 eV on Cr), with Bader's analysis of the density", "program": "our DFT code", "known_error": "In our tests on over 100 crystals, our DFT code's and VASP's mean charges of an element differed by 0.01 e in the median, and by about 0.3 e at most, in perchlorates, where our DFT code's match a calculation with all the electrons."}, "notes": ["A Bader charge is not an oxidation state: in a salt it's usually smaller, and in an alloy it also counts how the atoms share the space.", "Our own script averages the atoms' charges, and gives any maximum of the density on a bond between two like atoms of a non-metal or metalloid to those atoms.", "The remaining notes are on the crystal's structure and ground state.", "In our tests on five chlorides and bromides, the gap in r²SCAN with a U was up to 1.5 eV too narrow. We have tested no fluoride, whose gap may be several eV too narrow.", "r²SCAN+U can choose the wrong magnetic order, or give one to a crystal that really has none."], "caution": "The crystal's structure or ground state is in some doubt; see the notes after the results.", "values": {"mean_charges_e": {"Cr": 2.11, "O": -0.8, "F": -0.69}, "mean_basin_volumes_Å3": {"Cr": 7.4, "O": 13.2, "F": 12.8}}, "structure": {"cell": {"a": 4.826, "b": 4.827, "c": 9.21, "alpha": 92.79, "beta": 97.98, "gamma": 119.28}, "sites": [["Cr", "1a", 0, 0, 0], ["Cr", "1a", 0.2153, 0.5474, 0.7723], ["Cr", "1a", 0.4966, 0.4816, 0.5092], ["Cr", "1a", 0.7699, 0.4027, 0.2493], ["O", "1a", 0.9629, 0.2666, 0.8805], ["F", "1a", 0.0273, 0.6979, 0.1277], ["F", "1a", 0.1396, 0.4463, 0.3752], ["F", "1a", 0.2172, 0.2308, 0.6392], ["F", "1a", 0.2547, 0.9125, 0.8834], ["F", "1a", 0.3833, 0.332, 0.1234], ["F", "1a", 0.4881, 0.8055, 0.6341], ["F", "1a", 0.5001, 0.1519, 0.383], ["F", "1a", 0.6134, 0.6348, 0.8908], ["F", "1a", 0.7479, 0.0544, 0.1294], ["F", "1a", 0.7757, 0.7307, 0.3791], ["F", "1a", 0.8556, 0.5162, 0.6417]], "relaxed_in": "r²SCAN+U (U = 1 eV on Cr)", "starting_structure": "a calculated one from the Alexandria database"}, "ground_state": {"method": "r²SCAN+U", "program": "our DFT code", "energy_above_hull_meV_per_atom": 61, "magnetic_order": "antiferromagnetic"}, "notes_on_the_results": {"notes": ["The remaining notes are on the crystal's structure and ground state.", "Another structure of this formula, one from the Materials Project in space group C2, lies 35 meV per atom below the crystal."]}, "run_times": {"this_property": ["Our DFT code, r²SCAN+U single point with Bader charges (32 atoms, 120 k-points, spin-polarised): 2.0 min on 16 vCPUs (Intel Xeon)."]}}